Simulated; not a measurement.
{"formula": "Rb2LiIrH6", "space_group": "P-3m1", "property": "refractive index and optical absorption", "method": {"name": "r²SCAN by independent particles, moved to HSE06's gap, without excitons, local fields, phonons or spin–orbit coupling", "program": "dft", "known_error": "In our tests on 54 crystals with direct gaps over 1.2 eV, it missed the refractive index measured below the gap by 3% on average, while Abbe numbers were about a quarter too high, and absorption near the edge was often only half the measured."}, "notes": ["If p, d or f levels of Ir form a band edge, spin–orbit coupling mixes them, which can brighten a weak or forbidden transition, though not one that parity forbids, and can shrink the spread between polarisations.", "If this gap lies between the filled and the empty d levels of Ir, excitations within that shell can absorb light far below it.", "The onsets share the error of HSE06's gap. In our tests on nine compounds of Pd, Pt or Ir without moments, none an oxide, fluoride or chloride, HSE06 missed the measured gap by 0.3 eV on average, either way.", "The remaining notes are on the crystal's structure and ground state.", "The gap in r²SCAN is typically 20 to 30% too narrow, by our tests.", "With spin–orbit coupling a gap in r²SCAN is usually too narrow, so it needn't be nearer the real one than the gap without."], "caution": "Some of these results are doubtful; see the notes after them.", "structure": {"cell": {"a": 5.97, "c": 4.928}, "sites": [["Rb", "2d", "1/3", "2/3", 0.2626], ["Li", "1a", 0, 0, 0], ["Ir", "1b", 0, 0, 0.5], ["H", "6i", 0.1327, 0.8673, 0.6975]], "relaxed_in": "r²SCAN", "starting_structure": "a calculated one from the Alexandria database"}, "values": {"refractive_index_at_long_wavelengths": 1.75, "electronic_permittivity": 3.07, "refractive_index_at_589_nm": 1.79, "refractive_index_at_589_nm_by_polarisation": {"across c": 1.78, "along c": 1.81}, "birefringence_at_long_wavelengths": 0.033, "birefringence_at_589_nm": 0.039, "abbe_number": 30, "onset_of_direct_absorption_at_1_per_μm_eV": 4.98, "onset_above_band_gap_eV": 0.23, "onset_of_direct_absorption_at_10_per_μm_eV": 5.94, "direct_absorption_at_589_nm_per_μm": 0, "efficiency_of_an_ideal_solar_cell_0.5_μm_thick_by_direct_absorption_percent": 0.0}, "ground_state": {"method": "r²SCAN", "program": "dft", "energy_above_hull_meV_per_atom": 0, "magnetic_order": "none"}, "notes_on_the_results": {"notes": ["Every transition is moved up by 0.96 eV, which makes the least direct gap 4.82 eV, as in HSE06. The band gap in HSE06 is 4.74 eV, and without phonons nothing is absorbed between the two.", "The transition across r²SCAN's least direct gap, at L, is forbidden or nearly so: its Kane energy 2|p|²/m is under 0.01 eV. The first transition at that point whose mean Kane energy is 1 eV or more lies 1.14 eV higher.", "Some polarisation reaches 1 per μm at 4.96 eV, and at 5.14 eV all of them do, a spread of 0.18 eV. By axis, it is first reached at 5.14 eV across c and 4.96 eV along c.", "Up to 12 eV, the mean ε₂, smoothed by 0.1 eV, has peaks of 0.33 at 5.2 eV, 6.8 at 6.7 eV and 3.6 at 8.1 eV.", "Spin–orbit coupling, which is left out, narrows the least direct gap by 0.30 eV, and may move the onsets by as much."]}, "run_times": {"this_property": ["HSE06 single point (10 atoms, 48 k-points): 6 s on 16 vCPUs (AMD EPYC).", "r²SCAN single point with independent-particle optics (10 atoms, 150 k-points, 60 bands, k·p interpolation between the k-points): 15 s on 4 vCPUs (AMD EPYC).", "r²SCAN single point with independent-particle optics (10 atoms, 150 k-points, 1 k-point for the optics, 24 empty bands): 5 s on 4 vCPUs (AMD EPYC).", "Together these used 2.9 vCPU-minutes."]}}